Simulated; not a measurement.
{"formula": "Y2NpO6", "space_group": "P4_2/mnm", "property": "Bader charges", "method": {"name": "r²SCAN+U (U = 1 eV on Np), with Bader's analysis of the density", "program": "our DFT code", "known_error": "In our tests on over 100 crystals, our DFT code's and VASP's mean charges of an element differed by 0.01 e in the median, and by about 0.3 e at most, in perchlorates, where our DFT code's match a calculation with all the electrons."}, "notes": ["A Bader charge is not an oxidation state: in a salt it's usually smaller, and in an alloy it also counts how the atoms share the space.", "Our own script averages the atoms' charges, and gives any maximum of the density on a bond between two like atoms of a non-metal or metalloid to those atoms.", "The values leave out spin–orbit coupling.", "The remaining notes are on the crystal's structure and ground state.", "The ground state's moments on neptunium are the spins alone, without the orbital moments that spin–orbit coupling brings. The real moments on neptunium, and their order, may be quite different, or they may vanish.", "With spin–orbit coupling a gap in r²SCAN+U is usually too narrow, so it needn't be nearer the real one than the gap without.", "r²SCAN+U can choose the wrong magnetic order, or give one to a crystal that really has none."], "caution": "The crystal's structure or ground state is in some doubt; see the notes after the results.", "structure": {"cell": {"a": 5.046, "c": 10.356}, "sites": [["Y", "4e", 0, 0, 0.3339], ["Np", "2a", 0, 0, 0], ["O", "4f", 0.2908, 0.2908, 0], ["O", "8j", 0.3148, 0.3148, 0.3455]], "relaxed_in": "r²SCAN+U (U = 1 eV on Np)", "starting_structure": "a calculated one from the Alexandria database"}, "values": {"mean_charges_e": {"Y": 2.27, "Np": 2.87, "O": -1.24}, "mean_basin_volumes_Å3": {"Y": 12.7, "Np": 14.1, "O": 15.4}}, "ground_state": {"method": "r²SCAN+U", "program": "our DFT code", "energy_above_hull_meV_per_atom": 6, "magnetic_order": "antiferromagnetic", "kind_of_order_is_decided_in_this_method": false}, "notes_on_the_results": {"notes": ["The remaining notes are on the crystal's structure and ground state.", "The magnetic order is undecided, since the lowest states are too close to rank with confidence.", "The gap depends on the order: in r²SCAN+U and on the same k-points, another state, with a net moment of 1.0 μB per formula unit, has a gap that is 0.09 eV narrower.", "The ground state's band edges weren't searched for again with spin–orbit coupling, so its gap with that may be too wide."]}, "run_times": {"this_property": ["Our DFT code, r²SCAN+U single point with Bader charges (36 atoms, 72 k-points, spin-polarised): 3.4 min on 16 vCPUs (Intel Xeon)."]}}